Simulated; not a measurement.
{"material": "amorphous SiO₂/largely crystalline HfO₂ with an oxide layer of 50% Ra and 50% Yb", "family": "dipole layers between amorphous silica and largely crystalline hafnia", "design": {"dopant": "Yb", "codopant": "Ra", "share": 50}, "added_cations_1e14_per_cm2": {"Ra": 3.63, "Yb": 3.63}, "method": "Learned potentials made this structure. NEP89 quenched the two films, and PET-MAD relaxed them, and then, with every mass set to 25 u, melted the middle of the stack at 5000 K, held it at 3200 K for 4.5 ps, cooled it to 1400 K in 9 ps and then to 100 K, and relaxed it. r²SCAN in VASP at 420 eV (PAW, Γ point, dipole correction) then relaxed it for up to 12 steps, towards 0.12 eV/Å. Atoms tagged 0 stayed where the potentials put them, and those tagged 2 moved as one body. A threshold shift is the vacuum step of a blank, which is the same stack with a layer of HfO₂, less this stack's. The learned potential is poor for open 4f shells, so it melted Lu in place of Yb, and only the DFT relaxation tells the two apart. There Yb is trivalent, with its 4f electrons held in the core, so their levels are left out of the gap. Our DFT code has no PAW file of Eu, Gd or Yb with 4f in the core, so VASP calculated these cells. The undoped ones are our DFT code's.", "check_against_measurements": "This method missed its check: for six elements, differences between mean shifts were 0.32 V off, where 0.25 was allowed and predicting no change gives 0.44. That supports a large change's direction, and not its size. The other quantities are unchecked. No measured shift was compared for Ra. No measured shift was compared for Yb.", "limits": "There is no silicon channel, gate metal or fixed charge, and the layer was put at the interface by hand. The potentials have no explicit long-range electrostatics. PET-MAD's energies favour large dipoles more than r²SCAN's do, so it probably exaggerates differences between layers. The slab's free faces can set its gap. The melt's height is fixed by an assumed volume for each oxide, which the added thickness mostly repeats.", "note": "This is one small glass. Its step scatters from glass to glass by 0.6 to 1.2 V, depending on the layer, so only the mean of many is a prediction. A state's shares are of its weight inside VASP's PAW spheres, and another division would give other shares.", "zero_of_the_shifts": "The blank only adds HfO₂ to HfO₂, which should shift nothing, yet its vacuum step lies 0.26 ± 0.05 V from that of the stack with no layer, for an unknown cause. So the zero of these shifts is unsure by about that much, and those from the blank were mostly more negative than the measured ones.", "threshold_shift_of_all_cells_V": {"mean": -0.791, "standard_error": 0.085, "cells": 128, "mean_from_the_stack_with_no_layer": -0.526}, "r2SCAN": {"vacuum_step_hafnia_less_silica_eV": -1.02, "slab_gap_eV": 3.924, "highest_filled_state_shares": {"O": 0.81, "Si": 0.0, "Hf": 0.05, "Ra": 0.02, "Yb": 0.11}, "lowest_empty_state_shares": {"O": 0.13, "Si": 0.0, "Hf": 0.87, "Ra": 0.0, "Yb": 0.0}, "threshold_shift_V": -0.657, "largest_force_left_eV_per_angstrom": 0.17, "dopants": {"Ra": {"effective_coordination_number": 5.72, "oxygen_bond_angstrom": 2.783, "share_of_its_oxygens_on_Si": 0.33, "share_of_its_oxygens_on_Hf": 0.71}, "Yb": {"effective_coordination_number": 5.03, "oxygen_bond_angstrom": 2.179, "share_of_its_oxygens_on_Si": 0.4, "share_of_its_oxygens_on_Hf": 0.7}}, "Si_O_Si_bridges": 43, "oxygens_on_one_Si": 10, "O_O_bonds": 0}, "structure_from_the_learned_potentials": {"cell_angstrom": [10.5, 10.5, 29.0], "elements": "O O O O Si O O Si Si Si O O Si O O O O Si Si O O O O O Si Si O Si O O O O O Si Si Si O Si Si Si Si O O O O O O Si O O O O O O O O O O Si Si Si O O Si O O Si O O O Si O O O Hf O O Hf O O O Hf O O Hf O Hf Hf O O O O Hf Hf Hf O O O Hf Hf O O O O O O O Hf Hf Hf Hf O O Hf Hf O O O O Hf O O Hf Hf O Hf O Hf O O O Hf O O O O O O Hf O O O O O Ra O Yb Ra O O O O O O Ra Yb Ra O Yb Yb O O", "tags": "010010111110011101101110100110101000000001110010011010100001000001101110212112121222212221121112211222222211111112221111121121121212121222221211111111111111111111", "positions_angstrom": [[6.782, 2.084, 7.311], [10.232, 7.345, 10.124], [2.41, 1.189, 8.109], [6.141, 0.869, 5.072], [5.113, 6.172, 11.24], [6.708, 7.78, 6.34], [6.786, 4.694, 13.65], [0.268, 1.05, 11.292], [10.384, 5.595, 9.611], [7.32, 8.821, 11.865], [3.787, 9.749, 12.727], [4.824, 8.987, 5.193], [7.979, 6.825, 6.758], [6.212, 10.034, 11.685], [4.682, 6.11, 9.689], [0.6, 4.369, 13.656], [10.348, 5.186, 7.994], [2.512, 0.393, 9.52], [8.631, 7.205, 9.648], [9.706, 1.882, 7.714], [1.653, 1.379, 10.487], [2.223, 7.449, 12.575], [8.724, 5.569, 9.838], [5.014, 4.557, 7.509], [4.669, 0.083, 11.61], [10.426, 5.354, 6.378], [1.465, 5.712, 5.926], [9.82, 3.52, 13.218], [2.011, 9.38, 9.208], [2.702, 5.34, 8.204], [0.971, 5.038, 10.624], [10.083, 3.88, 5.822], [10.223, 2.209, 12.303], [9.359, 0.531, 8.548], [7.016, 2.098, 5.699], [4.957, 0.007, 5.8], [5.346, 5.989, 5.25], [6.513, 0.741, 8.168], [1.21, 9.049, 7.832], [5.143, 7.518, 5.86], [9.977, 2.309, 6.168], [7.563, 8.1, 10.429], [8.73, 9.427, 12.34], [8.884, 4.436, 12.241], [9.336, 6.486, 5.883], [7.905, 10.429, 8.187], [3.943, 0.023, 10.175], [2.366, 6.455, 7.077], [0.948, 1.643, 5.833], [6.876, 7.929, 13.125], [6.077, 1.415, 9.587], [7.331, 5.355, 6.947], [4.319, 5.184, 12.265], [8.602, 1.874, 5.359], [4.362, 3.547, 9.806], [1.222, 7.476, 7.622], [6.362, 3.542, 5.298], [3.753, 7.246, 6.723], [2.174, 0.802, 6.513], [7.289, 4.573, 12.123], [5.979, 4.816, 6.228], [10.334, 9.829, 8.107], [5.356, 10.391, 7.398], [4.13, 4.898, 8.825], [1.809, 9.721, 6.484], [4.699, 7.706, 11.535], [5.445, 2.556, 10.564], [3.577, 0.885, 5.692], [9.601, 0.818, 10.142], [6.676, 3.291, 11.319], [3.725, 8.089, 12.763], [8.545, 7.534, 8.078], [7.346, 5.589, 22.102], [7.905, 2.454, 17.738], [2.094, 6.708, 22.398], [4.143, 7.634, 17.873], [5.692, 3.22, 15.561], [9.096, 1.457, 22.4], [9.229, 7.011, 20.268], [7.344, 8.116, 21.91], [7.236, 10.454, 18.751], [3.844, 4.125, 23.498], [3.836, 2.868, 21.915], [5.594, 8.081, 23.861], [2.094, 1.46, 22.4], [4.268, 4.596, 18.134], [5.596, 6.707, 22.393], [3.844, 9.374, 23.496], [2.097, 5.274, 23.928], [9.091, 1.87, 20.218], [7.114, 4.814, 18.278], [0.341, 8.115, 21.912], [7.421, 8.86, 19.849], [1.779, 0.598, 18.525], [4.062, 4.286, 20.086], [5.598, 5.273, 23.922], [0.342, 2.866, 21.917], [5.068, 6.198, 20.11], [5.516, 6.139, 18.01], [5.595, 1.458, 22.398], [9.095, 2.83, 23.87], [2.092, 8.082, 23.868], [5.594, 0.022, 23.925], [2.096, 0.024, 23.926], [3.844, 0.343, 22.106], [7.344, 2.865, 21.914], [8.121, 7.609, 15.797], [8.841, 6.022, 18.472], [7.615, 3.19, 19.622], [0.473, 3.14, 19.909], [3.768, 8.112, 19.808], [3.006, 0.75, 17.079], [8.845, 10.38, 16.174], [0.344, 9.37, 23.497], [7.345, 9.37, 23.495], [9.095, 0.02, 23.926], [2.112, 4.216, 19.717], [7.222, 7.382, 18.485], [5.733, 6.054, 15.936], [9.726, 8.627, 16.252], [10.359, 7.35, 17.905], [7.345, 0.34, 22.108], [4.978, 4.742, 14.557], [6.327, 7.892, 15.006], [9.094, 8.079, 23.864], [0.385, 8.246, 19.712], [2.062, 6.981, 20.305], [7.346, 4.124, 23.495], [5.447, 9.101, 20.101], [9.094, 5.273, 23.924], [0.442, 2.136, 18.139], [0.345, 4.122, 23.501], [1.906, 1.596, 20.284], [5.594, 2.833, 23.866], [5.762, 9.651, 15.508], [0.345, 0.339, 22.107], [0.347, 5.588, 22.108], [2.093, 2.832, 23.872], [9.097, 6.706, 22.395], [3.836, 8.118, 21.912], [5.599, 2.902, 19.914], [3.844, 5.591, 22.107], [9.331, 4.402, 19.642], [2.245, 9.406, 19.55], [5.47, 1.168, 17.388], [4.78, 1.707, 11.838], [7.79, 3.937, 16.136], [1.406, 4.27, 16.422], [0.723, 10.316, 12.207], [9.41, 9.593, 19.836], [4.333, 7.522, 14.152], [3.033, 4.78, 14.515], [9.424, 5.068, 16.803], [0.471, 9.809, 17.683], [2.817, 8.875, 15.89], [2.124, 5.228, 12.479], [7.718, 0.781, 13.994], [0.335, 8.399, 14.664], [0.156, 8.45, 12.516], [9.131, 0.66, 18.213], [8.996, 3.026, 14.542], [6.679, 5.856, 11.357]]}, "structure_after_r2SCAN": {"cell_angstrom": [10.5, 10.5, 29.0], "elements": "O O O O Si O O Si Si Si O O Si O O O O Si Si O O O O O Si Si O Si O O O O O Si Si Si O Si Si Si Si O O O O O O Si O O O O O O O O O O Si Si Si O O Si O O Si O O O Si O O O Hf O O Hf O O O Hf O O Hf O Hf Hf O O O O Hf Hf Hf O O O Hf Hf O O O O O O O Hf Hf Hf Hf O O Hf Hf O O O O Hf O O Hf Hf O Hf O Hf O O O Hf O O O O O O Hf O O O O O Ra O Yb Ra O O O O O O Ra Yb Ra O Yb Yb O O", "tags": "010010111110011101101110100110101000000001110010011010100001000001101110212112121222212221121112211222222211111112221111121121121212121222221211111111111111111111", "positions_angstrom": [[6.782, 2.084, 7.311], [10.134, 7.29, 10.164], [2.41, 1.189, 8.109], [6.141, 0.869, 5.072], [5.013, 6.246, 11.185], [6.708, 7.78, 6.34], [6.652, 4.831, 13.648], [0.215, 1.101, 11.301], [10.271, 5.563, 9.605], [7.184, 8.857, 11.867], [3.566, 9.771, 12.612], [4.824, 8.987, 5.193], [7.979, 6.825, 6.758], [6.059, 10.035, 11.621], [4.7, 6.138, 9.615], [0.312, 4.59, 13.593], [10.348, 5.186, 7.994], [2.45, 0.403, 9.516], [8.542, 7.2, 9.652], [9.706, 1.882, 7.714], [1.618, 1.393, 10.494], [1.989, 7.48, 12.434], [8.604, 5.556, 9.762], [5.014, 4.557, 7.509], [4.53, 0.072, 11.547], [10.426, 5.354, 6.378], [1.465, 5.712, 5.926], [9.656, 3.574, 13.161], [1.969, 9.377, 9.226], [2.702, 5.34, 8.204], [0.836, 4.933, 10.586], [10.083, 3.88, 5.822], [10.232, 2.292, 12.293], [9.359, 0.531, 8.548], [7.016, 2.098, 5.699], [4.957, 0.007, 5.8], [5.346, 5.989, 5.25], [6.513, 0.741, 8.168], [1.21, 9.049, 7.832], [5.143, 7.518, 5.86], [9.977, 2.309, 6.168], [7.494, 8.127, 10.436], [8.542, 9.508, 12.394], [8.709, 4.408, 12.126], [9.336, 6.486, 5.883], [7.905, 10.429, 8.187], [3.918, 0.044, 10.069], [2.366, 6.455, 7.077], [0.948, 1.643, 5.833], [6.63, 7.955, 13.07], [6.056, 1.442, 9.576], [7.331, 5.355, 6.947], [4.177, 5.263, 12.181], [8.602, 1.874, 5.359], [4.292, 3.545, 9.783], [1.222, 7.476, 7.622], [6.362, 3.542, 5.298], [3.753, 7.246, 6.723], [2.174, 0.802, 6.513], [7.132, 4.624, 12.124], [5.979, 4.816, 6.228], [10.334, 9.829, 8.107], [5.356, 10.391, 7.398], [4.13, 4.898, 8.825], [1.809, 9.721, 6.484], [4.496, 7.755, 11.425], [5.351, 2.545, 10.552], [3.577, 0.885, 5.692], [9.568, 0.858, 10.133], [6.503, 3.32, 11.37], [3.485, 8.106, 12.64], [8.545, 7.534, 8.078], [6.613, 5.926, 21.804], [7.266, 2.697, 17.537], [1.361, 7.046, 22.1], [3.497, 7.864, 17.568], [5.374, 3.328, 15.277], [8.363, 1.794, 22.101], [8.478, 7.353, 19.992], [6.611, 8.453, 21.611], [6.552, 10.633, 18.371], [3.111, 4.462, 23.2], [3.103, 3.205, 21.617], [4.862, 8.418, 23.563], [1.361, 1.797, 22.102], [3.6, 4.816, 17.839], [4.863, 7.044, 22.095], [3.111, 9.711, 23.198], [1.364, 5.612, 23.63], [8.384, 2.162, 19.97], [6.479, 5.078, 18.099], [-0.392, 8.452, 21.614], [6.725, 9.103, 19.526], [1.11, 0.919, 18.294], [3.318, 4.56, 19.783], [4.865, 5.61, 23.624], [-0.39, 3.203, 21.619], [4.333, 6.445, 19.818], [4.871, 6.366, 17.764], [4.863, 1.794, 22.1], [8.362, 3.167, 23.572], [1.359, 8.419, 23.57], [4.862, 0.358, 23.627], [1.363, 0.36, 23.628], [3.111, 0.68, 21.808], [6.611, 3.202, 21.616], [7.774, 7.738, 15.736], [8.198, 6.302, 18.221], [6.917, 3.494, 19.368], [-0.273, 3.446, 19.62], [3.079, 8.37, 19.489], [2.264, 1.252, 16.834], [8.378, 10.561, 15.932], [-0.388, 9.708, 23.199], [6.612, 9.707, 23.197], [8.363, 0.357, 23.628], [1.376, 4.509, 19.375], [6.519, 7.631, 18.175], [5.389, 6.191, 15.783], [9.331, 8.865, 16.086], [9.741, 7.613, 17.737], [6.612, 0.678, 21.81], [4.696, 4.907, 14.37], [6.001, 8.035, 14.924], [8.361, 8.416, 23.566], [-0.282, 8.61, 19.444], [1.346, 7.3, 20.027], [6.614, 4.46, 23.196], [4.755, 9.321, 19.812], [8.361, 5.61, 23.626], [-0.278, 2.374, 17.915], [-0.388, 4.459, 23.203], [1.21, 1.937, 20.032], [4.861, 3.17, 23.568], [5.356, 9.804, 15.258], [-0.388, 0.676, 21.809], [-0.386, 5.924, 21.81], [1.361, 3.169, 23.573], [8.364, 7.043, 22.097], [3.103, 8.454, 21.614], [4.884, 3.178, 19.663], [3.111, 5.928, 21.809], [8.617, 4.714, 19.487], [1.635, 9.728, 19.31], [4.803, 1.547, 17.185], [4.641, 1.691, 11.798], [7.436, 4.108, 15.872], [1.038, 4.376, 16.306], [0.618, 10.32, 12.165], [8.688, 9.892, 19.606], [4.057, 7.543, 14.04], [2.795, 4.712, 14.351], [8.954, 5.195, 16.75], [-0.169, 10.042, 17.584], [2.542, 9.421, 15.512], [1.934, 5.242, 12.444], [7.128, 1.034, 13.905], [0.083, 8.57, 14.602], [-0.074, 8.494, 12.504], [8.445, 0.897, 17.966], [8.796, 3.094, 14.455], [6.573, 5.911, 11.328]]}, "run_times": ["melt and quench of 2 cells with the learned potential PET-MAD, 64 runs (162 atoms): 2,057 to 6,083 s each on 4 vCPUs (AMD EPYC, Intel Xeon).", "r²SCAN relaxation in VASP, 128 runs (162 atoms): 1,213 to 7,098 s each on 16 vCPUs (AMD EPYC, Intel Xeon).", "HSE06 single point in VASP, 4 runs (162 atoms): 1,849 to 2,240 s each on 16 vCPUs (AMD EPYC, Intel Xeon)."]}